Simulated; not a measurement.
{"formula": "YNp5P6", "space_group": "C2/m", "property": "magnetic ground state among collinear orders", "method": {"name": "r²SCAN", "program": "dft", "known_error": "On compounds of Ce, Yb and the actinides in our tests, it told rightly whether a magnet has a net moment or is an antiferromagnet in 29 of 41, and gave moments to 30 of 43 that have no magnetic order."}, "notes": ["The moments are spins alone, and a site's is that within a sphere whose radius is about 0.4 of its atom's shortest bond.", "A label such as Np1 counts that element's sites, in the structure's order.", "The values with spin–orbit coupling rest on a further run, with no atom moved and the spins started along c. All the others leave it out. A small change in an actinide's spin doesn't show that the coupling matters little.", "The polarisation is averaged over about 0.1 eV.", "A partly filled 5f shell has several states in r²SCAN, and a calculation can end in one that is up to 0.1 eV per atom above the lowest, with another gap and another ranking of the magnetic orders. In our tests, r²SCAN's volumes for metals with moments on uranium, plutonium or americium ran from 6% too small to 15% too large.", "The moments on neptunium are the spins alone, without the orbital moment, which opposes the spin and is usually as large or larger. The real moments on neptunium, and their order, may be quite different, and in many such metals they vanish.", "DFT can miss strong correlation in the 5f bands of neptunium, so the real states at the Fermi level may be quite different.", "r²SCAN can give a metal moments that are too large, or that the real one lacks, and can choose the wrong order."], "caution": "Some of these results are doubtful; see the notes after them.", "structure": {"cell": {"a": 6.973, "b": 12.302, "c": 7.087, "beta": 109.84}, "sites": [["Y", "2a", 0, 0, 0], ["Np", "2d", 0, 0.5, 0.5], ["Np", "4g", 0, 0.3326, 0], ["Np", "4h", 0, 0.166, 0.5], ["P", "4i", 0.2505, 0, 0.7509], ["P", "8j", 0.2499, 0.3338, 0.7509]], "relaxed_in": "r²SCAN", "starting_structure": "a calculated one from the Alexandria database"}, "values": {"magnetic_order": "ferromagnetic", "kind_of_order_is_decided_in_this_method": true, "net_moment_μB_per_formula_unit": 19.45, "magnetisation_T": 0.79, "site_moments_μB": {"Y": 0.03, "Np1": 3.55, "Np2": 3.54, "Np3": 3.55, "P1": -0.1, "P2": -0.1}, "spin_polarisation_at_fermi_level_percent": 37, "with_spin_orbit": {"sizes_of_spin_moments_μB": {"Np": 3.37}, "net_spin_moment_μB_per_formula_unit": 18.62}, "without_it_on_the_same_k_points": {"sizes_of_spin_moments_μB": {"Np": 3.56}, "net_spin_moment_μB_per_formula_unit": 19.58}, "list_of_orders": [{"order": "parallel spins", "energy_meV_per_magnetic_atom": 0}, {"order": "spins opposed in none of the Np2–Np2 pairs at 4.03 Å, none of the Np1–Np3 pairs at 4.04 Å and half of the Np2–Np3 pairs at 4.05 Å", "energy_meV_per_magnetic_atom": 12.6}, {"order": "spins opposed in none of the Np2–Np2 pairs at 4.03 Å, half of the Np1–Np3 pairs at 4.04 Å and none of the Np2–Np3 pairs at 4.05 Å", "energy_meV_per_magnetic_atom": 19.7}, {"order": "spins opposed in all of the Np2–Np2 pairs at 4.03 Å, none of the Np1–Np3 pairs at 4.04 Å and none of the Np2–Np3 pairs at 4.05 Å", "energy_meV_per_magnetic_atom": 25}]}, "ground_state": {"method": "r²SCAN", "program": "dft", "energy_above_hull_meV_per_atom": 0}, "notes_on_the_results": {"notes": ["By their coarse meshes of k-points, the list's energies can be several meV off.", "This is the lowest state found from 28 collinear starts. The list's distances and energies, per Np, are from rougher runs with fewer k-points, on the structure relaxed from parallel spins. With the two compared states relaxed and with the full k-points, the best other state lies 13.2 meV per Np higher. The list leaves out further states, from +20 up.", "Spin–orbit coupling takes the ground state's density of states at the Fermi level from 0.23 to 0.32 per eV per atom."]}}